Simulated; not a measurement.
{"material": "AlN with Zn on 8.33% of the cation sites and Ge on 8.33% of the cation sites, stress-free", "series": ["AlN with 4 Zn on cation sites and 4 X on cation sites, in a cell of 48 formula units, stress-free: the element X changes", "AlN with 4 X on cation sites and 4 Ge on cation sites, in a cell of 48 formula units, stress-free: the element X changes", "AlN with n Zn on cation sites and n Ge on cation sites, in a cell of 48 formula units, stress-free: the number n changes"], "method": "Plane-wave PAW DFT in our DFT code, with static nuclei, in a neutral periodic cell of 48 formula units, Al40Zn4Ge4N48. Structures were searched with the learned potential PET-MAD, which also proposed the steps, and relaxed on r²SCAN+rVV10's forces at the k-point (¼, ¼, ¼). Values in r²SCAN, PBEsol and LDA are each relaxed again in that functional, on its own lattice, and HSE06's are single points on the r²SCAN+rVV10 structures. Energies, gaps and charges are taken on four k-points that include Γ, after a search for lower electronic states, which also tries spin in the main method, and in the others if the gap is narrow. A gap is between the last filled and the first empty level there, a defect's included. The smooth cutoff is centred at 570 eV, or 510 eV in HSE06. The cell's size and c/a are free, and it keeps its hexagonal shape. The cations are in one fixed quasi-random arrangement. VASP 6.6.1 repeated the r²SCAN+rVV10 points at (¼, ¼, ¼) and 600 eV. Coordinations are Hoppe's effective ones, with their weighted bond lengths. The dopants' and vacancies' sites aren't searched again in the reversed state, so it can differ in energy. Uniform reversal is a climbing elastic band on which the columns of atoms along c are held in step. The atoms are otherwise free. A barrier is its top over the starting state. That top wasn't tested for a second unstable direction, so a lower way may lie beside it. The polarisation is half the charge that a reversal moves along c, by Berry phases. Those phases, and the images' and the reversed state's energies, are at (¼, ¼, ¼). The steepest slope is the field along c at which the band's own path would run downhill throughout. Nothing is relaxed in a field, so it only estimates the intrinsic coercive field. Real films switch by nuclei and moving walls, at lower fields. The free path holds no atoms, and its barrier depends on the cell's size. It was searched with PET-MAD, on which its way between the saddles rests. The other methods have only the saddle that is highest in the main one.", "known_errors": ["The checks against measurements give mean differences, for r²SCAN+rVV10 unless another method is named. Our marks were set beforehand. A value's is in brackets, and changes between compositions or stresses have to be within 50% of their size, with 80% going the right way.", "The polarisation, against the remanent one of AlScN, AlBN, AlYN, AlGdN, GaScN and ZnMgO films: 7% off on 15 values (mark 10%); the changes are 37% off; 6 of 6 go the right way. This met our marks.", "The steepest slope of a uniform reversal's energy against its polarisation, in stress-free cells, against alloy films' coercive fields: 4.0 times as large on 9 values (mark 50%). This missed our marks. In clamped AlScN it's 6 times. Films switch by nuclei and moving walls.", "That slope's relative changes, against those of coercive fields: the changes are 39% off; 12 of 14 go the right way. This met our marks.", "Barriers have no measured values. Other dopants weren't checked, nor the effects of vacancies.", "VASP's r²SCAN+rVV10 differs by 1% on 6 barriers (of 228 meV per formula unit on average).", "In undoped crystals, on 24 barriers (of 409 meV per formula unit on average), the differences from the RPA are 3% for r²SCAN+rVV10, 4% for r²SCAN, 8% for PBEsol, 4% for LDA and 2% for HSE06.", "The free path is searched twice, the second time harder, and the lower sound one is kept. ", "Our DFT code warns that the Berry phases' mesh is coarse, but 2×2×4 k-points changed 7 polarisations by 0.2% at most.", "Another quasi-random arrangement of the dopants changed 12 uniform barriers by 4% on average, and 19 meV per formula unit at most."], "starting_state": {"r²SCAN+rVV10": {"a_A": 3.116, "c_A": 5.014, "c_over_a": 1.609, "mean_u": 0.3805, "least_and_most_buckling_of_a_column_A": [0.53, 0.65], "volume_per_cation_site_A3": 21.09, "by_element": {"Al": {"coordination": 3.9, "bond_A": 1.886, "bader_charge_e": 2.5}, "Zn": {"coordination": 4.0, "bond_A": 2.017, "bader_charge_e": 1.1}, "Ge": {"coordination": 4.0, "bond_A": 1.877, "bader_charge_e": 2.07}, "N": {"coordination": 3.9, "bond_A": 1.893, "bader_charge_e": -2.35}}}, "gap_eV": {"r²SCAN+rVV10": 3.26, "HSE06": 4.18}}, "uniform_reversal": {"by the layered hexagonal structure": {"motion": "Each buckled layer flattens, and buckles the other way.", "barrier_meV_per_formula_unit": {"r²SCAN+rVV10": 269.4, "r²SCAN": 279.3, "PBEsol": 235.5, "LDA": 236.4, "HSE06": 267.3, "r²SCAN+rVV10 in VASP": 266.7}, "polarisation_uC_per_cm2": {"r²SCAN+rVV10": 135.5, "r²SCAN": 135.1, "PBEsol": 134.5, "LDA": 136.8}, "steepest_slope_as_a_field_there_and_back_MV_per_cm": {"r²SCAN+rVV10": [33.5, 34.1], "r²SCAN": [34.8, 35.4], "PBEsol": [29.4, 29.9], "LDA": [30.0, 30.5]}, "reversed_state's_energy_meV_per_formula_unit": {"r²SCAN+rVV10": 1.9, "r²SCAN": 1.8, "PBEsol": 1.8, "LDA": 1.8}, "r²SCAN+rVV10": {"anions'_mean_travel_against_the_cations_A": 1.198, "effective_charge_of_an_anion_over_that_travel_e": -2.98, "images": {"charge_switched_uC_per_cm2": [0.0, 8.3, 19.5, 36.3, 60.7, 94.5, 145.6, 181.3, 212.9, 236.0, 251.9, 262.8, 271.0], "energy_meV_per_formula_unit": [0.0, 20.1, 68.6, 138.7, 212.1, 260.1, 269.8, 258.9, 209.6, 137.5, 70.1, 21.9, 1.9], "largest_force_left_eV_per_A": 0.06}}, "top": {"r²SCAN+rVV10": {"a_A": 3.293, "c_A": 4.23, "c_over_a": 1.285, "mean_u": 0.5084, "least_and_most_buckling_of_a_column_A": [-0.04, -0.03], "volume_per_cation_site_A3": 19.86, "by_element": {"Al": {"coordination": 4.5, "bond_A": 1.94, "bader_charge_e": 2.52}, "Zn": {"coordination": 4.5, "bond_A": 2.049, "bader_charge_e": 1.15}, "Ge": {"coordination": 4.6, "bond_A": 1.924, "bader_charge_e": 2.16}, "N": {"coordination": 4.5, "bond_A": 1.945, "bader_charge_e": -2.38}}}, "gap_eV": {"r²SCAN+rVV10": 2.84, "HSE06": 3.68}}}}, "lowest_free_path_found": {"search": "PET-MAD relaxed 10 paths, towards 1 reversed state. The one that was kept, by its r²SCAN+rVV10 top, began as the route by the layered hexagonal structure, taken by single columns. It has 19 high summits in PET-MAD, of which r²SCAN+rVV10 refined 1.", "barrier_meV_per_formula_unit": {"r²SCAN+rVV10": 94.0, "r²SCAN": 90.5, "PBEsol": 90.2, "LDA": 94.0, "HSE06": 89.7, "r²SCAN+rVV10 in VASP": 94.5}, "r²SCAN+rVV10": {"barrier_eV_per_cell": 4.51, "barrier_over_the_lowest_uniform_one": 0.35, "columns_at_the_top": {"under a fifth of the way": 18, "on their way": 1, "over four fifths of the way": 5}}, "top": {"r²SCAN+rVV10": {"a_A": 3.128, "c_A": 5.068, "c_over_a": 1.62, "mean_u": 0.4305, "least_and_most_buckling_of_a_column_A": [-0.63, 0.65], "volume_per_cation_site_A3": 21.48, "by_element": {"Al": {"coordination": 3.9, "bond_A": 1.884, "bader_charge_e": 2.5}, "Zn": {"coordination": 3.9, "bond_A": 2.009, "bader_charge_e": 1.11}, "Ge": {"coordination": 3.9, "bond_A": 1.873, "bader_charge_e": 2.08}, "N": {"coordination": 3.9, "bond_A": 1.89, "bader_charge_e": -2.35}}}, "gap_eV": {"r²SCAN+rVV10": 3.03, "HSE06": 3.93}}}, "changes": {"from": "AlN, stress-free", "the barrier to uniform reversal by the layered hexagonal structure, in meV per formula unit": {"r²SCAN+rVV10": 43.2, "r²SCAN": 44.5, "PBEsol": 41.0, "LDA": 42.3, "HSE06": 43.7, "methods_agree_on_the_sign": "yes"}, "the barrier on the lowest free path found, in meV per formula unit": {"r²SCAN+rVV10": -1.0, "r²SCAN": -0.9, "PBEsol": -2.3, "LDA": -2.0, "HSE06": -2.3, "methods_agree_on_the_sign": "too close to tell"}, "the polarisation that reverses by the layered hexagonal structure, in μC/cm²": {"r²SCAN+rVV10": 0.5, "r²SCAN": 0.4, "PBEsol": 0.7, "LDA": 0.8, "methods_agree_on_the_sign": "yes"}}, "r²SCAN+rVV10_structure_at_the_top_by_the_layered_hexagonal_structure": {"cell_A": [[9.879, 0.0, 0.0], [0.0, 11.407, 0.0], [0.0, 0.0, 8.46]], "fractional_positions": {"Al": "0.0015 0.9994 0.9691; 0.1675 0.2478 0.9685; 0.0011 0.1669 0.2179; 0.1660 0.4144 0.2127; 0.9983 0.9997 0.4669; 0.1663 0.2491 0.4672; 0.0003 0.1660 0.7180; 0.1634 0.4124 0.7229; 0.0013 0.5010 0.9622; 0.1650 0.7529 0.9603; 0.0000 0.6661 0.2185; 0.1677 0.9191 0.2222; 0.0002 0.5010 0.4738; 0.1632 0.7510 0.4762; 0.9990 0.6670 0.7177; 0.1662 0.9204 0.7136; 0.3325 0.9994 0.9703; 0.4984 0.2503 0.9645; 0.3340 0.1660 0.2214; 0.4981 0.4141 0.2161; 0.5000 0.2490 0.4715; 0.3324 0.1638 0.7144; 0.3344 0.4995 0.9537; 0.4997 0.7508 0.9562; 0.5008 0.9199 0.2187; 0.5025 0.7508 0.4805; 0.5006 0.9206 0.7173; 0.8337 0.2491 0.9630; 0.6639 0.1666 0.2144; 0.6678 0.0000 0.4691; 0.8325 0.2480 0.4732; 0.6663 0.1645 0.7217; 0.8356 0.4155 0.7177; 0.6648 0.4987 0.9552; 0.8359 0.7506 0.9631; 0.8315 0.9203 0.2138; 0.6666 0.5000 0.4814; 0.8351 0.7528 0.4733; 0.6705 0.6683 0.7172; 0.8335 0.9194 0.7219", "Zn": "0.3341 0.0000 0.4664; 0.5024 0.4109 0.7203; 0.3317 0.6715 0.7203; 0.6653 0.0001 0.9664", "Ge": "0.3318 0.6646 0.2159; 0.3331 0.4988 0.4817; 0.8351 0.4161 0.2180; 0.6688 0.6660 0.2189", "N": "0.9989 0.0019 0.2222; 0.1652 0.2514 0.2216; 0.9992 0.1677 0.4706; 0.1661 0.4180 0.4713; 0.9995 0.0026 0.7223; 0.1644 0.2492 0.7227; 0.9992 0.1675 0.9738; 0.1663 0.4174 0.9719; 0.9983 0.4984 0.2232; 0.1668 0.7481 0.2239; 0.9986 0.6647 0.4701; 0.1574 0.9126 0.4695; 0.9996 0.4995 0.7214; 0.1570 0.7546 0.7214; 0.0002 0.6648 0.9745; 0.1642 0.9156 0.9754; 0.3331 0.0005 0.2098; 0.4997 0.2500 0.2237; 0.3318 0.1762 0.4709; 0.4990 0.4204 0.4576; 0.3321 0.9995 0.7348; 0.4998 0.2402 0.7214; 0.3324 0.1693 0.9740; 0.4995 0.4200 0.9859; 0.3293 0.4998 0.2267; 0.5028 0.7448 0.2253; 0.3331 0.6643 0.4578; 0.5068 0.9108 0.4694; 0.3247 0.4964 0.7175; 0.5098 0.7519 0.7204; 0.3328 0.6654 0.9855; 0.4932 0.9100 0.9755; 0.6679 0.0018 0.2341; 0.8341 0.2542 0.2234; 0.6680 0.1700 0.4708; 0.8342 0.4166 0.4705; 0.6687 0.0007 0.7087; 0.8347 0.2514 0.7214; 0.6677 0.1770 0.9736; 0.8344 0.4180 0.9738; 0.6716 0.5004 0.2251; 0.8316 0.7484 0.2233; 0.6692 0.6653 0.4689; 0.8358 0.9153 0.4716; 0.6768 0.5043 0.7205; 0.8342 0.7498 0.7215; 0.6678 0.6652 0.9758; 0.8423 0.9116 0.9727"}}, "run_times": ["one route's r²SCAN+rVV10 relaxations and elastic bands in our DFT code, with starts and steps from PET-MAD (96 atoms): 564 s on 8 vCPUs (AMD EPYC 9755).", "a search for paths with PET-MAD, and its r²SCAN+rVV10 saddles in our DFT code, 2 runs (96 atoms): 3,145 to 5,718 s each on 16 vCPUs (AMD EPYC 9755, Intel Xeon 6975P-C).", "r²SCAN+rVV10 single points in our DFT code, with a search for lower electronic states and Bader charges (96 atoms): 378 s on 8 vCPUs (AMD EPYC 9755).", "the phases, bands and saddle relaxed again in r²SCAN, in our DFT code, with steps from PET-MAD (96 atoms): 515 s on 8 vCPUs (AMD EPYC 9755).", "r²SCAN single points in our DFT code, with a search for lower electronic states (96 atoms): 94 s on 8 vCPUs (AMD EPYC 9755).", "the phases, bands and saddle relaxed again in PBEsol, in our DFT code, with steps from PET-MAD (96 atoms): 279 s on 8 vCPUs (AMD EPYC 9755).", "PBEsol single points in our DFT code, with a search for lower electronic states (96 atoms): 68 s on 8 vCPUs (AMD EPYC 9755).", "the phases, bands and saddle relaxed again in LDA, in our DFT code, with steps from PET-MAD (96 atoms): 297 s on 8 vCPUs (AMD EPYC 9755).", "LDA single points in our DFT code, with a search for lower electronic states (96 atoms): 66 s on 8 vCPUs (AMD EPYC 9755).", "HSE06 single points in our DFT code, with a search for lower electronic states (96 atoms): 32 s on one H100.", "r²SCAN+rVV10 single points in our DFT code, with a search for lower electronic states and Berry phases (96 atoms): 135 s on 8 vCPUs (AMD EPYC 9755).", "r²SCAN single points in our DFT code, with a search for lower electronic states and Berry phases (96 atoms): 170 s on 8 vCPUs (AMD EPYC 9755).", "PBEsol single points in our DFT code, with a search for lower electronic states and Berry phases (96 atoms): 110 s on 8 vCPUs (AMD EPYC 9755).", "LDA single points in our DFT code, with a search for lower electronic states and Berry phases (96 atoms): 85 s on 8 vCPUs (AMD EPYC 9755)."]}